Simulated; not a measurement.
{"material": "amorphous Al₁O₁.₂₉N₀.₁₄ on AlGaAs₂", "family": "amorphous insulators on silicon, germanium and other cubic channels", "design": {"channel": "AlGaAs2", "host": "Al", "guest": null, "share": 0.4, "nitrogen": 0.1}, "what": "one periodic stack of amorphous Al₁O₁.₂₉N₀.₁₄ and AlGaAs₂(001), with two interfaces", "formula": "Al90Ga24As40N10O96", "method": "A stack is periodic, with two abrupt interfaces on AlGaAs₂(001), and has no native oxide, interlayer, hydrogen or fixed charge. Both of the channel's faces end in Al and Ga. The insulator has just enough extra anions to take the electrons of the faces' cut bonds. The channel is an unstrained, ordered cell of eight atoms, and not a random alloy. The insulator was melted and quenched between the faces by the learned potential PET-MAD, with every mass set to 25 u, under restraints that keep the channel whole, its back bonds free of anions, the anions apart and the film unpolarised. Then r²SCAN relaxed it for up to about eight steps at one k-point, with the channel's inner planes held, and lined up the two sides by the potentials at their atoms. The insulator's edges are medians over 6 cells of the glass alone, which PET-MAD quenched and r²SCAN relaxed. They are from PBE0 with 1/ε∞ of exact exchange, in one snapshot of PET-MAD's zero-point and 300 K vibrations. The channel's edges are HSE06's at r²SCAN's lattice, with the valence edge raised as spin–orbit coupling raises r²SCAN's. The code is our DFT code, but for the channel's lattice and spin–orbit shift and the glass's ε∞, which are VASP's.", "check_against_measurements": {"summary": "This method failed its check, against internal photoemission from one group on 12 channels and photoemission from seven groups on silicon. Between channels, a change in the insulator's conduction edge over the channel's valence edge was 0.68 eV off (root mean square), where 0.5 was allowed and predicting no change gives 0.70. A change of insulator was 0.69 eV off for electrons, against 0.64, and 0.87 for holes, against 0.92. Without silica, both were about twice as far off as predicting no change. Against internal photoemission, the conduction edges of insulators other than silica lay 0.5 eV too low on silicon, on average, and 0.5 eV too high on germanium. Barriers for holes were 0.7 eV too high on average, and Al₂O₃'s and HfO₂'s on silicon 0.9 to 2.3 eV too high. Nine of the alloy channels weren't compared, SiGe among them. The channel's gap, which the barrier for electrons subtracts, is unchecked, as are the density, the permittivity and the bonds.", "properties": {}}, "caveats": ["The potential feels no long-range field, and it sets where the ions near the interface end up, and so the interface's dipole. Melting eight pairs again in r²SCAN moved their mean barriers by up to 0.7 eV, and the standard errors leave that out.", "A stack has a gap if r²SCAN gives it over 0.3 eV at its one k-point. The others are averaged in, and the mean is unsound if they are the majority.", "By our own rule, a cell is partly crystallised if its cations' strongest Bragg peak is over half a perfect crystal's. Glassy ones have 0.15 to 0.4 of it, and some lie between.", "The hybrid's gaps of these glasses can miss those of real films by about 2 eV either way. Silica's is 9.9 eV against a measured 8.9 (Afanas'ev and Stesmans, 2000)."], "this_stack": {"electron_barrier_ev": 1.404, "hole_barrier_ev": 3.338, "r2scan_gap_at_one_k_point_ev": 1.902}, "mean_of_all_stacks": {"electron_barrier_ev": 1.257, "hole_barrier_ev": 3.487, "percent_with_a_gap": 100.0}, "partly_crystallised": false, "strongest_bragg_peak_of_the_cations": 0.329, "mean_atom_of_the_channel_faces": {"bonds_to_insulator_anions": 2.0, "bonds_to_insulator_cations": 0.438, "bonds_along_the_face": 0.0, "share_with_under_four_bonds": 0.062}, "largest_force_left_ev_angstrom": 0.025, "quench_ps": 13.8, "structure_from_learned_potential": {"lattice_angstrom": [[11.347, 0.0, 0.0], [0.0, 11.347, 0.0], [0.0, 0.0, 32.039]], "sites_fractional": [["Al", 0.0036, 0.0269, 0.4437], ["Ga", 0.2481, 0.2441, 0.4326], ["Al", 0.9815, 0.4468, 0.4507], ["Ga", 0.2873, 0.8045, 0.4521], ["Al", 0.4987, 0.0219, 0.4644], ["Ga", 0.7577, 0.2585, 0.4314], ["Al", 0.5021, 0.5443, 0.445], ["Ga", 0.7713, 0.7411, 0.436], ["As", 0.1241, 0.3795, 0.3972], ["As", 0.3949, 0.1174, 0.4013], ["As", 0.1311, 0.8862, 0.4043], ["As", 0.3634, 0.6438, 0.4024], ["As", 0.6137, 0.3935, 0.4004], ["As", 0.873, 0.1198, 0.392], ["As", 0.6246, 0.8714, 0.3991], ["As", 0.8996, 0.6097, 0.4002], ["Al", 0.9994, 0.251, 0.353], ["Ga", 0.2547, 0.0002, 0.3559], ["Al", 0.0088, 0.7539, 0.3569], ["Ga", 0.25, 0.5056, 0.3549], ["Al", 0.5026, 0.255, 0.3552], ["Ga", 0.7457, 0.9921, 0.3529], ["Al", 0.5025, 0.7506, 0.3543], ["Ga", 0.754, 0.5033, 0.3551], ["As", 0.1246, 0.125, 0.3099], ["As", 0.3754, 0.375, 0.3099], ["As", 0.1246, 0.625, 0.3099], ["As", 0.3754, 0.875, 0.3099], ["As", 0.6246, 0.125, 0.3099], ["As", 0.8754, 0.375, 0.3099], ["As", 0.6246, 0.625, 0.3099], ["As", 0.8754, 0.875, 0.3099], ["Al", 0.0, 0.0, 0.2656], ["Ga", 0.25, 0.25, 0.2656], ["Al", 0.0, 0.5, 0.2656], ["Ga", 0.25, 0.75, 0.2656], ["Al", 0.5, 0.0, 0.2656], ["Ga", 0.75, 0.25, 0.2656], ["Al", 0.5, 0.5, 0.2656], ["Ga", 0.75, 0.75, 0.2656], ["As", 0.1246, 0.375, 0.2214], ["As", 0.3754, 0.125, 0.2214], ["As", 0.1246, 0.875, 0.2214], ["As", 0.3754, 0.625, 0.2214], ["As", 0.6246, 0.375, 0.2214], ["As", 0.8754, 0.125, 0.2214], ["As", 0.6246, 0.875, 0.2214], ["As", 0.8754, 0.625, 0.2214], ["Al", 0.0, 0.25, 0.1771], ["Ga", 0.25, 0.0, 0.1771], ["Al", 0.0, 0.75, 0.1771], ["Ga", 0.25, 0.5, 0.1771], ["Al", 0.5, 0.25, 0.1771], ["Ga", 0.75, 0.0, 0.1771], ["Al", 0.5, 0.75, 0.1771], ["Ga", 0.75, 0.5, 0.1771], ["As", 0.1246, 0.125, 0.1328], ["As", 0.3754, 0.375, 0.1328], ["As", 0.1246, 0.625, 0.1328], ["As", 0.3754, 0.875, 0.1328], ["As", 0.6246, 0.125, 0.1328], ["As", 0.8754, 0.375, 0.1328], ["As", 0.6246, 0.625, 0.1328], ["As", 0.8754, 0.875, 0.1328], ["Al", 0.0008, 0.9967, 0.0872], ["Ga", 0.26, 0.2454, 0.0907], ["Al", 0.998, 0.5001, 0.0901], ["Ga", 0.2568, 0.7495, 0.087], ["Al", 0.5081, 0.9957, 0.0857], ["Ga", 0.7565, 0.2441, 0.0852], ["Al", 0.5011, 0.5034, 0.0854], ["Ga", 0.7486, 0.7513, 0.0893], ["As", 0.133, 0.3772, 0.0512], ["As", 0.3897, 0.1318, 0.0448], ["As", 0.1284, 0.8712, 0.045], ["As", 0.3852, 0.6384, 0.0368], ["As", 0.6402, 0.3832, 0.042], ["As", 0.8836, 0.1133, 0.0355], ["As", 0.6416, 0.8702, 0.0377], ["As", 0.8744, 0.6284, 0.0474], ["Al", 0.0439, 0.2327, 0.0057], ["Ga", 0.2444, 0.0174, 0.0059], ["Al", 0.018, 0.7247, 0.0029], ["Ga", 0.2581, 0.4909, 0.0027], ["Al", 0.4961, 0.2805, 0.0011], ["Ga", 0.8049, 0.9392, 0.9883], ["Al", 0.536, 0.7451, 0.9871], ["Ga", 0.7494, 0.5272, 0.9969], ["O", 0.3982, 0.9895, 0.8822], ["O", 0.1009, 0.0526, 0.7161], ["Al", 0.6368, 0.1853, 0.5278], ["O", 0.992, 0.4794, 0.8946], ["O", 0.617, 0.6158, 0.968], ["O", 0.1326, 0.5287, 0.6761], ["Al", 0.5959, 0.563, 0.5185], ["O", 0.4789, 0.4728, 0.4947], ["Al", 0.754, 0.4054, 0.5676], ["O", 0.8059, 0.5659, 0.8444], ["O", 0.0956, 0.2519, 0.5502], ["Al", 0.2074, 0.8249, 0.609], ["Al", 0.6234, 0.1059, 0.6483], ["O", 0.7235, 0.5063, 0.6076], ["O", 0.0119, 0.7999, 0.8805], ["Al", 0.3378, 0.1688, 0.6561], ["Al", 0.2938, 0.9144, 0.5299], ["O", 0.3605, 0.876, 0.7477], ["O", 0.9748, 0.8319, 0.7135], ["O", 0.1486, 0.1388, 0.9781], ["O", 0.2253, 0.2703, 0.6785], ["O", 0.854, 0.4701, 0.9569], ["Al", 0.5179, 0.2757, 0.813], ["N", 0.9781, 0.1871, 0.7989], ["Al", 0.7287, 0.7015, 0.8405], ["Al", 0.6908, 0.4814, 0.724], ["Al", 0.9231, 0.0658, 0.7682], ["Al", 0.4686, 0.0093, 0.7251], ["Al", 0.43, 0.5389, 0.7692], ["Al", 0.885, 0.5429, 0.797], ["O", 0.995, 0.4696, 0.5047], ["Al", 0.4987, 0.3194, 0.5991], ["Al", 0.5218, 0.6363, 0.691], ["O", 0.9223, 0.6307, 0.6525], ["O", 0.973, 0.2687, 0.6527], ["O", 0.5357, 0.5175, 0.7313], ["Al", 0.8906, 0.2023, 0.6121], ["Al", 0.2534, 0.2258, 0.8584], ["Al", 0.0287, 0.1366, 0.8483], ["O", 0.4856, 0.1929, 0.6332], ["Al", 0.9427, 0.8899, 0.8416], ["Al", 0.0542, 0.5734, 0.6217], ["Al", 0.6318, 0.8591, 0.9037], ["O", 0.4569, 0.9196, 0.6779], ["O", 0.9258, 0.6864, 0.788], ["O", 0.0936, 0.2312, 0.8853], ["Al", 0.5211, 0.8008, 0.7677], ["O", 0.4169, 0.6861, 0.7872], ["O", 0.3742, 0.3711, 0.991], ["O", 0.308, 0.7303, 0.9131], ["N", 0.2517, 0.0762, 0.5325], ["O", 0.7725, 0.0188, 0.7801], ["O", 0.0551, 0.3315, 0.9619], ["O", 0.2031, 0.9109, 0.9044], ["Al", 0.7013, 0.9266, 0.5768], ["Al", 0.4826, 0.7595, 0.585], ["O", 0.7419, 0.5078, 0.5255], ["Al", 0.019, 0.3912, 0.5619], ["O", 0.6771, 0.585, 0.6817], ["Al", 0.0195, 0.7786, 0.7623], ["O", 0.5311, 0.2929, 0.9457], ["Al", 0.0102, 0.4784, 0.9511], ["O", 0.1468, 0.6844, 0.595], ["O", 0.9498, 0.5394, 0.5752], ["O", 0.5262, 0.6133, 0.5631], ["O", 0.7534, 0.1749, 0.634], ["N", 0.7719, 0.9183, 0.9296], ["O", 0.8657, 0.3585, 0.4483], ["N", 0.9087, 0.9582, 0.4823], ["O", 0.877, 0.3152, 0.5727], ["O", 0.9219, 0.0323, 0.8668], ["Al", 0.2159, 0.5993, 0.7162], ["O", 0.3939, 0.1828, 0.8308], ["O", 0.6843, 0.4522, 0.9027], ["Al", 0.3648, 0.1923, 0.5249], ["Al", 0.6515, 0.2955, 0.9083], ["Al", 0.2588, 0.9684, 0.8582], ["Al", 0.5778, 0.5671, 0.6143], ["Al", 0.1554, 0.2384, 0.9347], ["O", 0.7242, 0.1771, 0.482], ["N", 0.1651, 0.7207, 0.7495], ["O", 0.5742, 0.6688, 0.4772], ["O", 0.8288, 0.6674, 0.9169], ["Al", 0.0832, 0.9217, 0.6872], ["O", 0.574, 0.2434, 0.8637], ["N", 0.2805, 0.2912, 0.4883], ["O", 0.346, 0.9358, 0.9758], ["O", 0.6275, 0.3067, 0.5628], ["N", 0.6333, 0.9925, 0.8641], ["Al", 0.5903, 0.5761, 0.9139], ["O", 0.6412, 0.7721, 0.8011], ["O", 0.7991, 0.8402, 0.8448], ["Al", 0.0392, 0.3144, 0.7751], ["O", 0.5645, 0.7654, 0.7174], ["Al", 0.9054, 0.825, 0.5155], ["O", 0.3007, 0.2583, 0.9119], ["Al", 0.7755, 0.0503, 0.8933], ["N", 0.8482, 0.8681, 0.5668], ["O", 0.1027, 0.1437, 0.4575], ["O", 0.1858, 0.6026, 0.867], ["O", 0.4982, 0.4447, 0.6282], ["O", 0.2401, 0.5386, 0.5281], ["O", 0.1262, 0.9248, 0.5773], ["O", 0.2467, 0.1008, 0.6216], ["Al", 0.2053, 0.1678, 0.722], ["Al", 0.356, 0.8799, 0.927], ["O", 0.1979, 0.2647, 0.766], ["O", 0.79, 0.4017, 0.6871], ["O", 0.2196, 0.3745, 0.8387], ["O", 0.6085, 0.2264, 0.7742], ["O", 0.1844, 0.0891, 0.8396], ["O", 0.2387, 0.8323, 0.8311], ["O", 0.548, 0.9603, 0.7734], ["Al", 0.834, 0.5233, 0.8995], ["Al", 0.8977, 0.5883, 0.5242], ["Al", 0.8932, 0.7844, 0.6687], ["Al", 0.5037, 0.0929, 0.863], ["Al", 0.2826, 0.3764, 0.7878], ["O", 0.0096, 0.7048, 0.5205], ["O", 0.9937, 0.9223, 0.7907], ["Al", 0.3887, 0.375, 0.9354], ["O", 0.0958, 0.4213, 0.6114], ["O", 0.9413, 0.8304, 0.9734], ["O", 0.3524, 0.113, 0.7104], ["Al", 0.6009, 0.8433, 0.6646], ["Al", 0.6795, 0.9283, 0.8116], ["O", 0.8391, 0.1611, 0.727], ["O", 0.4358, 0.4043, 0.7995], ["Al", 0.6945, 0.1249, 0.7476], ["O", 0.7793, 0.4813, 0.7659], ["O", 0.6207, 0.7047, 0.8821], ["O", 0.2829, 0.498, 0.7538], ["N", 0.4091, 0.8939, 0.4841], ["Al", 0.8932, 0.8011, 0.9217], ["O", 0.2159, 0.8537, 0.6643], ["O", 0.391, 0.3163, 0.5585], ["Al", 0.301, 0.581, 0.9061], ["O", 0.3569, 0.6612, 0.6963], ["O", 0.6368, 0.9512, 0.4811], ["O", 0.8073, 0.7152, 0.4929], ["O", 0.4995, 0.1374, 0.5063], ["Al", 0.1481, 0.0976, 0.5809], ["O", 0.514, 0.8279, 0.9396], ["Al", 0.5563, 0.8219, 0.4968], ["O", 0.5839, 0.836, 0.5517], ["Al", 0.1552, 0.1919, 0.5053], ["Al", 0.8887, 0.2842, 0.6985], ["O", 0.7126, 0.0628, 0.5479], ["O", 0.0167, 0.4508, 0.8059], ["O", 0.7519, 0.8235, 0.6672], ["O", 0.0175, 0.3459, 0.7219], ["Al", 0.1558, 0.6654, 0.5361], ["O", 0.9876, 0.0908, 0.594], ["O", 0.0733, 0.6018, 0.976], ["O", 0.2216, 0.786, 0.5076], ["Al", 0.2808, 0.7745, 0.7818], ["Al", 0.1719, 0.7673, 0.8805], ["Al", 0.3356, 0.4243, 0.5178], ["O", 0.6038, 0.0829, 0.7037], ["O", 0.7605, 0.1909, 0.9134], ["Al", 0.0979, 0.4751, 0.8537], ["Al", 0.7705, 0.0283, 0.4954], ["N", 0.5303, 0.711, 0.6363], ["O", 0.3441, 0.8346, 0.5785], ["O", 0.6227, 0.9643, 0.6232], ["Al", 0.9708, 0.9363, 0.592], ["O", 0.2478, 0.4755, 0.9414], ["Al", 0.1034, 0.3662, 0.6659], ["Al", 0.3448, 0.8196, 0.6948], ["O", 0.9927, 0.8851, 0.6426], ["O", 0.4446, 0.5101, 0.9073], ["Al", 0.7994, 0.5326, 0.6545]]}, "structure_after_r2scan": {"lattice_angstrom": [[11.347, 0.0, 0.0], [0.0, 11.347, 0.0], [0.0, 0.0, 32.039]], "sites_fractional": [["Al", 0.9883, 0.0211, 0.4439], ["Ga", 0.2356, 0.2399, 0.4329], ["Al", 0.9709, 0.446, 0.4512], ["Ga", 0.273, 0.7994, 0.4518], ["Al", 0.4827, 0.0178, 0.4648], ["Ga", 0.748, 0.2559, 0.4325], ["Al", 0.4895, 0.5419, 0.4453], ["Ga", 0.7658, 0.7476, 0.4369], ["As", 0.1165, 0.3789, 0.3977], ["As", 0.3853, 0.117, 0.4022], ["As", 0.1225, 0.8845, 0.4041], ["As", 0.355, 0.6429, 0.4018], ["As", 0.6075, 0.3934, 0.4015], ["As", 0.8636, 0.1191, 0.392], ["As", 0.6193, 0.8713, 0.3992], ["As", 0.8927, 0.6121, 0.4017], ["Al", 0.9955, 0.2481, 0.3534], ["Ga", 0.2503, 0.9978, 0.3559], ["Al", 0.0052, 0.7508, 0.3568], ["Ga", 0.2463, 0.5018, 0.3548], ["Al", 0.4993, 0.2529, 0.3559], ["Ga", 0.7416, 0.989, 0.3524], ["Al", 0.4995, 0.7479, 0.3546], ["Ga", 0.7508, 0.5017, 0.3558], ["As", 0.1246, 0.125, 0.3099], ["As", 0.3754, 0.375, 0.3099], ["As", 0.1246, 0.625, 0.3099], ["As", 0.3754, 0.875, 0.3099], ["As", 0.6246, 0.125, 0.3099], ["As", 0.8754, 0.375, 0.3099], ["As", 0.6246, 0.625, 0.3099], ["As", 0.8754, 0.875, 0.3099], ["Al", 0.0, 0.0, 0.2656], ["Ga", 0.25, 0.25, 0.2656], ["Al", 0.0, 0.5, 0.2656], ["Ga", 0.25, 0.75, 0.2656], ["Al", 0.5, 0.0, 0.2656], ["Ga", 0.75, 0.25, 0.2656], ["Al", 0.5, 0.5, 0.2656], ["Ga", 0.75, 0.75, 0.2656], ["As", 0.1246, 0.375, 0.2214], ["As", 0.3754, 0.125, 0.2214], ["As", 0.1246, 0.875, 0.2214], ["As", 0.3754, 0.625, 0.2214], ["As", 0.6246, 0.375, 0.2214], ["As", 0.8754, 0.125, 0.2214], ["As", 0.6246, 0.875, 0.2214], ["As", 0.8754, 0.625, 0.2214], ["Al", 0.0, 0.25, 0.1771], ["Ga", 0.25, 0.0, 0.1771], ["Al", 0.0, 0.75, 0.1771], ["Ga", 0.25, 0.5, 0.1771], ["Al", 0.5, 0.25, 0.1771], ["Ga", 0.75, 0.0, 0.1771], ["Al", 0.5, 0.75, 0.1771], ["Ga", 0.75, 0.5, 0.1771], ["As", 0.1246, 0.125, 0.1328], ["As", 0.3754, 0.375, 0.1328], ["As", 0.1246, 0.625, 0.1328], ["As", 0.3754, 0.875, 0.1328], ["As", 0.6246, 0.125, 0.1328], ["As", 0.8754, 0.375, 0.1328], ["As", 0.6246, 0.625, 0.1328], ["As", 0.8754, 0.875, 0.1328], ["Al", 0.9966, 0.9984, 0.087], ["Ga", 0.2572, 0.2474, 0.091], ["Al", 0.9939, 0.503, 0.0902], ["Ga", 0.2523, 0.752, 0.0873], ["Al", 0.5047, 0.9969, 0.0858], ["Ga", 0.7533, 0.2454, 0.0857], ["Al", 0.498, 0.5041, 0.0855], ["Ga", 0.7456, 0.7535, 0.0893], ["As", 0.126, 0.3764, 0.0516], ["As", 0.3819, 0.1302, 0.0447], ["As", 0.12, 0.8694, 0.0449], ["As", 0.3764, 0.637, 0.0375], ["As", 0.6321, 0.3801, 0.042], ["As", 0.8732, 0.1121, 0.036], ["As", 0.6316, 0.8677, 0.0377], ["As", 0.8656, 0.626, 0.0472], ["Al", 0.032, 0.2328, 0.0071], ["Ga", 0.233, 0.0178, 0.0064], ["Al", 0.0051, 0.7252, 0.0023], ["Ga", 0.2496, 0.4882, 0.0036], ["Al", 0.4854, 0.2789, 0.0011], ["Ga", 0.7908, 0.9377, 0.9887], ["Al", 0.5217, 0.7403, 0.9878], ["Ga", 0.7358, 0.5251, 0.997], ["O", 0.3772, 0.984, 0.8823], ["O", 0.0783, 0.0475, 0.7155], ["Al", 0.6186, 0.1823, 0.5276], ["O", 0.9735, 0.475, 0.8948], ["O", 0.6007, 0.611, 0.9686], ["O", 0.1075, 0.5236, 0.6766], ["Al", 0.5764, 0.5585, 0.5193], ["O", 0.4614, 0.4684, 0.4943], ["Al", 0.7342, 0.4019, 0.5682], ["O", 0.7855, 0.5626, 0.8454], ["O", 0.075, 0.246, 0.5503], ["Al", 0.1845, 0.8206, 0.6087], ["Al", 0.6006, 0.1009, 0.6487], ["O", 0.7009, 0.5007, 0.6085], ["O", 0.9912, 0.7951, 0.8808], ["Al", 0.3148, 0.165, 0.6564], ["Al", 0.2761, 0.9102, 0.5292], ["O", 0.335, 0.87, 0.748], ["O", 0.9515, 0.8267, 0.7136], ["O", 0.1357, 0.1391, 0.9795], ["O", 0.2018, 0.2661, 0.6787], ["O", 0.8387, 0.4664, 0.9574], ["Al", 0.4949, 0.2719, 0.8136], ["N", 0.9547, 0.1827, 0.8004], ["Al", 0.7078, 0.6974, 0.8401], ["Al", 0.6649, 0.4769, 0.7244], ["Al", 0.8971, 0.0625, 0.77], ["Al", 0.4443, 0.0048, 0.7253], ["Al", 0.4051, 0.5344, 0.7698], ["Al", 0.8602, 0.5361, 0.7973], ["O", 0.9787, 0.4664, 0.5059], ["Al", 0.4786, 0.3151, 0.5998], ["Al", 0.4962, 0.6313, 0.6913], ["O", 0.8981, 0.6266, 0.653], ["O", 0.9482, 0.2667, 0.6531], ["O", 0.5103, 0.5128, 0.7317], ["Al", 0.8676, 0.198, 0.6126], ["Al", 0.2319, 0.2215, 0.8592], ["Al", 0.0076, 0.1323, 0.8495], ["O", 0.4638, 0.1883, 0.6339], ["Al", 0.921, 0.8851, 0.8422], ["Al", 0.0309, 0.5685, 0.6216], ["Al", 0.6131, 0.8536, 0.9044], ["O", 0.4331, 0.9148, 0.6784], ["O", 0.8981, 0.6798, 0.787], ["O", 0.0738, 0.2256, 0.8868], ["Al", 0.4961, 0.7962, 0.7684], ["O", 0.3918, 0.6813, 0.7878], ["O", 0.3644, 0.3702, 0.9918], ["O", 0.2892, 0.7257, 0.9136], ["N", 0.2326, 0.0711, 0.533], ["O", 0.7469, 0.0151, 0.7809], ["O", 0.0397, 0.3306, 0.9631], ["O", 0.1826, 0.9051, 0.9053], ["Al", 0.6786, 0.9233, 0.577], ["Al", 0.4604, 0.7533, 0.5853], ["O", 0.722, 0.5029, 0.526], ["Al", 0.9981, 0.3859, 0.5618], ["O", 0.6521, 0.5796, 0.682], ["Al", 0.9934, 0.7733, 0.7625], ["O", 0.5151, 0.2885, 0.9456], ["Al", 0.9944, 0.477, 0.9512], ["O", 0.1256, 0.679, 0.5952], ["O", 0.9254, 0.5339, 0.5761], ["O", 0.5057, 0.6074, 0.564], ["O", 0.7308, 0.1704, 0.635], ["N", 0.7528, 0.9144, 0.9302], ["O", 0.8613, 0.3498, 0.4492], ["N", 0.8884, 0.9476, 0.4805], ["O", 0.8557, 0.3097, 0.573], ["O", 0.9018, 0.0266, 0.8676], ["Al", 0.1905, 0.5939, 0.7168], ["O", 0.3721, 0.1787, 0.8318], ["O", 0.6673, 0.4479, 0.9035], ["Al", 0.3462, 0.1873, 0.5255], ["Al", 0.6339, 0.2914, 0.9081], ["Al", 0.2366, 0.9632, 0.8589], ["Al", 0.5558, 0.5619, 0.6155], ["Al", 0.1379, 0.2364, 0.9356], ["O", 0.7083, 0.1723, 0.4823], ["N", 0.1391, 0.7137, 0.7507], ["O", 0.5555, 0.6655, 0.4784], ["O", 0.8105, 0.6637, 0.9187], ["Al", 0.0589, 0.9166, 0.6872], ["O", 0.5538, 0.2388, 0.8639], ["N", 0.263, 0.2865, 0.489], ["O", 0.3316, 0.9376, 0.975], ["O", 0.6077, 0.3026, 0.5634], ["N", 0.6121, 0.9878, 0.8651], ["Al", 0.573, 0.5716, 0.9144], ["O", 0.6164, 0.7682, 0.8018], ["O", 0.777, 0.8361, 0.8449], ["Al", 0.0161, 0.3087, 0.7758], ["O", 0.5388, 0.7596, 0.7181], ["Al", 0.8871, 0.8188, 0.5161], ["O", 0.2824, 0.2563, 0.9124], ["Al", 0.7555, 0.0455, 0.8936], ["N", 0.8256, 0.8652, 0.5664], ["O", 0.0874, 0.1363, 0.4579], ["O", 0.1664, 0.5972, 0.8677], ["O", 0.4766, 0.4393, 0.6293], ["O", 0.2242, 0.5357, 0.5281], ["O", 0.1023, 0.9208, 0.5778], ["O", 0.2242, 0.0964, 0.622], ["Al", 0.1813, 0.1631, 0.7218], ["Al", 0.3374, 0.875, 0.9272], ["O", 0.1747, 0.2591, 0.7661], ["O", 0.7661, 0.3978, 0.6885], ["O", 0.1959, 0.3688, 0.8386], ["O", 0.5831, 0.2213, 0.7744], ["O", 0.1629, 0.0846, 0.8408], ["O", 0.2153, 0.8274, 0.8317], ["O", 0.5225, 0.9559, 0.7739], ["Al", 0.8163, 0.5201, 0.9004], ["Al", 0.8787, 0.5838, 0.5247], ["Al", 0.8687, 0.78, 0.6692], ["Al", 0.4826, 0.0883, 0.8636], ["Al", 0.2596, 0.3705, 0.7879], ["O", 0.9915, 0.7004, 0.5221], ["O", 0.9688, 0.917, 0.791], ["Al", 0.3727, 0.3713, 0.9359], ["O", 0.0737, 0.4165, 0.6114], ["O", 0.9253, 0.8312, 0.9741], ["O", 0.3291, 0.1091, 0.7106], ["Al", 0.5767, 0.8382, 0.6652], ["Al", 0.6553, 0.9236, 0.8124], ["O", 0.8151, 0.1567, 0.728], ["O", 0.4122, 0.4003, 0.8002], ["Al", 0.6699, 0.1203, 0.7479], ["O", 0.7503, 0.4768, 0.7674], ["O", 0.6024, 0.6995, 0.8825], ["O", 0.2589, 0.4923, 0.7542], ["N", 0.3922, 0.8897, 0.484], ["Al", 0.8745, 0.7976, 0.9227], ["O", 0.192, 0.8484, 0.6642], ["O", 0.372, 0.3121, 0.5591], ["Al", 0.2835, 0.5767, 0.9063], ["O", 0.3314, 0.6566, 0.697], ["O", 0.6192, 0.9454, 0.4825], ["O", 0.7911, 0.7071, 0.4936], ["O", 0.4812, 0.133, 0.5067], ["Al", 0.127, 0.0921, 0.5809], ["O", 0.4963, 0.8219, 0.9404], ["Al", 0.5377, 0.8169, 0.4974], ["O", 0.5624, 0.8305, 0.5526], ["Al", 0.1372, 0.1878, 0.5055], ["Al", 0.865, 0.2798, 0.6992], ["O", 0.6923, 0.0596, 0.5485], ["O", 0.9932, 0.4461, 0.8062], ["O", 0.7276, 0.8203, 0.6694], ["O", 0.9934, 0.3401, 0.7229], ["Al", 0.1386, 0.6614, 0.5361], ["O", 0.9651, 0.0871, 0.5949], ["O", 0.0563, 0.604, 0.9739], ["O", 0.2034, 0.7819, 0.5072], ["Al", 0.2553, 0.7695, 0.7823], ["Al", 0.1515, 0.762, 0.8815], ["Al", 0.3183, 0.42, 0.5178], ["O", 0.5807, 0.0772, 0.704], ["O", 0.7412, 0.1858, 0.9135], ["Al", 0.077, 0.4718, 0.8534], ["Al", 0.7529, 0.0226, 0.4961], ["N", 0.5065, 0.706, 0.6369], ["O", 0.3221, 0.8294, 0.5786], ["O", 0.6002, 0.9597, 0.6237], ["Al", 0.9476, 0.9329, 0.5925], ["O", 0.2336, 0.4722, 0.9426], ["Al", 0.0799, 0.3622, 0.6658], ["Al", 0.3207, 0.8149, 0.6949], ["O", 0.9675, 0.8804, 0.643], ["O", 0.4277, 0.5061, 0.9073], ["Al", 0.7761, 0.5277, 0.6553]]}, "definitions": "The barrier for holes is the channel's valence edge less the insulator's, and that for electrons is the insulator's conduction edge less the channel's. By our own rule, the glass's valence edge passes over one filled level for every 20 anions, which in oxides usually puts it 0.2 to 0.7 eV under the highest, and with nitrogen can put it further. Its conduction edge passes over up to as many empty levels that are spread over fewer than ten atoms.", "run_times": ["r²SCAN and HSE06 on the channel's crystal in our DFT code (8 atoms): 41 s on 16 vCPUs (AMD EPYC).", "melt, quench and vibrations of the glass with PET-MAD, 6 runs (124 atoms): 1,336 to 3,092 s each on 4 vCPUs (AMD EPYC, Intel Xeon).", "r²SCAN relaxation of the glass in our DFT code, 6 runs (124 atoms): 96 to 401 s each on 16 vCPUs (AMD EPYC, Intel Xeon).", "levels of the glass in our DFT code, once with HSE06 and twice with dielectric-dependent PBE0, 6 runs (124 atoms): 102 to 258 s each on 16 vCPUs (AMD EPYC, Intel Xeon).", "melt and quench of the insulator on the channel with PET-MAD, 10 runs (260 atoms): 708 to 3,206 s each on 16 vCPUs (AMD EPYC, Intel Xeon).", "r²SCAN relaxation of the stack in our DFT code, 10 runs (260 atoms): 185 to 437 s each on 16 vCPUs (AMD EPYC, Intel Xeon)."]}